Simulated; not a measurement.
{"formula": "La3TaO7", "space_group": "Cmcm", "property": "relaxed structure and formation energy", "method": {"name": "r²SCAN", "program": "dft", "known_error": "On oxides and halides in our tests, it missed measured formation enthalpies by 0.07 eV per atom and volumes by 1% on average. Its competing phases and elements may have used one too. Put on one zero, their energies agreed within 0.13 meV per atom in nine of ten, but about one magnetic run in fifty ended in another state."}, "notes": ["A learned potential took the relaxation's first steps, and DFT finished it. No distortion of lower symmetry was looked for, except any that an order of spins or orbitals brings, so the crystal may be unstable against one.", "The values with spin–orbit coupling rest on a further run, with no atom moved. All the others leave it out.", "The hull is built from a list of measured and predicted phases of these elements, in the same method. Most of those were relaxed by a learned potential and then loosely by DFT, which in a few left the potential's cell as it was.", "In our tests the cohesive energies of 22 transition metals missed by 0.4 eV per atom on average, and a compound carries its elements' errors in proportion.", "A label such as La1 counts that element's sites, in the structure's order.", "The formation energy is relative to double hcp La, bcc Ta and O₂ molecules.", "The relaxed crystal is itself among the listed phases, one from the Materials Project.", "In a wide-gap oxide of Ti, V, Nb, Ta, Mo or W, the gap in r²SCAN is typically 0 to 15% below the measured edge of absorption, by our tests."], "structure": {"cell": {"a": 11.198, "b": 7.58, "c": 7.778}, "sites": [["La", "4a", 0, 0, 0], ["La", "8g", 0.227, 0.2982, 0.25], ["Ta", "4b", 0, 0.5, 0], ["O", "4c", 0, 0.4375, 0.25], ["O", "8g", 0.1301, 0.0246, 0.25], ["O", "16h", 0.1242, 0.315, 0.533]], "relaxed_in": "r²SCAN", "before_relaxation": {"source": "a calculated one from the Materials Project", "space_group": "Cmcm", "cell": {"a": 11.184, "b": 7.578, "c": 7.778}, "sites": [["La", "4a", 0, 0, 0], ["La", "8g", 0.2274, 0.2968, 0.25], ["Ta", "4b", 0, 0.5, 0], ["O", "4c", 0, 0.4375, 0.25], ["O", "8g", 0.1301, 0.0239, 0.25], ["O", "16h", 0.1245, 0.3143, 0.5325]]}}, "values": {"formation_energy_eV_per_atom": -3.646, "energy_above_hull_meV_per_atom": 0, "cohesive_energy_eV_per_atom": 7.25, "band_gap_eV": 3.98, "gap_is_direct": false, "least_direct_gap_eV": 4.11, "density_g_per_cm3": 7.14, "volume_Å3_per_atom": 15.0, "magnetic_order": "none", "formation_energy_with_spin_orbit_eV_per_atom": -3.646, "band_gap_with_spin_orbit_eV": 3.95, "least_direct_gap_with_spin_orbit_eV": 4.07, "dimensions_of_bonding": 3, "is_polar": false, "nearest_neighbours_Å": {"Ta–O": 1.99, "La–O": 2.34}, "neighbours": {"La1": "8 O (4 at 2.44 and 4 at 2.78 Å) [LaO₈ cube]", "La2": "7 O at 2.34 to 2.75 Å [distorted LaO₇ pentagonal bipyramid; 2 more O at 3.57 Å]", "Ta": "6 O (4 at 1.99 and 2 at 2.00 Å) [TaO₆ octahedron]", "O1": "2 Ta at 2.00 Å (153° apart) and 2 La at 2.75 Å", "O2": "4 La (1 at 2.34, 1 at 2.35 and 2 at 2.44 Å)", "O3": "1 Ta at 1.99 Å and 3 La (1 at 2.49, 1 at 2.52 and 1 at 2.78 Å)"}, "shortest_distances_of_other_pairs_Å": {"La–Ta": 3.55, "La–La": 3.82, "Ta–Ta": 3.89}, "lowest_mixture_of_other_formulas": [{"formula": "LaTaO4", "space_group": "P2_1/c", "share_of_atoms": 0.545, "formation_energy_eV_per_atom": -3.521, "structure_is_from": "the Materials Project"}, {"formula": "La2O3", "space_group": "P-3m1", "share_of_atoms": 0.455, "formation_energy_eV_per_atom": -3.683, "structure_is_from": "the Materials Project"}], "energy_above_that_mixture_meV_per_atom": -52}, "measured": ["Measured: band gap 4.6 eV (orthorhombic weberite)."], "notes_on_the_results": {"notes": ["Through its 8 O, La1 shares edges with 10 La and 2 Ta. Through its 7 O, La2 shares edges with 6 La and 2 Ta, and corners with 3 La and 2 Ta. Through its 6 O, Ta shares edges with 6 La, and corners with 4 La and 2 Ta (Ta–O–Ta 153°).", "Another structure of this formula, one built by analogy with a form of Sm₃TaO₇, in space group Cmcm too but with its atoms arranged differently, lies 6 meV per atom above the crystal.", "No moments survive from a start with parallel spins.", "The band gap is indirect, from the zone-boundary point k = (1, 0, 0) to the zone-boundary point k = (0.5, 0.5, 0). The least direct gap lies at a point near k = (0.67, 0, 0). Here k is in the reciprocal axes of the conventional cell."]}, "run_times": {"relaxation_and_ground_state": ["r²SCAN single point, 3 runs (22 atoms): from 13 s (36 k-points, spin-polarised) to 28 s (128 k-points) on 4 vCPUs, summing to 56 s.", "r²SCAN relaxation (22 atoms, 36 k-points, 5 steps): 5 s on 16 vCPUs (AMD EPYC).", "r²SCAN single point with band energies, 2 runs (22 atoms, 36 k-points): 5 s (bands at 32 k-points) and 7 s (bands at 55 k-points) on 16 vCPUs (AMD EPYC).", "r²SCAN+SOC single point with band energies (22 atoms, 3×3×3 k-mesh, bands at 12 k-points): 11 s on 16 vCPUs (AMD EPYC).", "Together these used 11 vCPU-minutes."]}}